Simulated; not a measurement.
{"formula": "Mo2Rh", "space_group": "I4/mmm", "property": "orbital make-up of the electronic states", "method": {"name": "r²SCAN, with Löwdin's projections of the states", "program": "our DFT code", "known_error": "In our tests on 61 crystals, our DFT code and VASP agreed within 0.05 eV on a centre and 1 point on a share nine times in ten, but another choice of orbitals often changes a share by 10 to 60% of itself, and typically moves a centre by 0.1 eV, or by 0.3 for an early metal's d and 0.7 for a metal's p."}, "notes": ["Our DFT code projects the states on free atoms' orbitals, made orthogonal by Löwdin's method, and our own script averages over energy, so counts and shares are approximate.", "A shell's centre is the mean energy of the middle 80% of its filled states, over all its element's atoms, and its marks are the means around their 10% and 90% points. Its count includes its share of the bonds, so a formally empty shell has one too.", "Energies are from the Fermi level, and states are counted down to −12 eV, or −17 for Mo 4d. A shell may have gaps between its marks, so its centre is a mean and needn't be a level. Weight in a distant band can pull a mark far out, and the centre too.", "Densities of states are of both spins, and are converged to about 5%, except beside narrow peaks and in dips. Those at the Fermi level are averaged over about 0.1 eV, so beside a steep edge they take in its tail.", "The rest of the states lies in shells that aren't named, such as most elements' outer s, or in no orbital, as between the atoms. Most metals' empty p shells aren't projected on, so their neighbours' counts and shares take in part of that weight."], "values": {"filled_shells": {"Mo 4d": {"electrons_per_atom": 5.1, "centre_eV": -2.75, "lower_mark_eV": -5.0, "upper_mark_eV": -0.8}, "Rh 4d": {"electrons_per_atom": 8.2, "centre_eV": -3.24, "lower_mark_eV": -5.2, "upper_mark_eV": -1.1}}, "states_at_the_fermi_level_per_eV_per_atom": 0.42, "mean_states_per_eV_per_atom_in_ranges_from_the_fermi_level": {"−1.5 to 0 eV": 0.91, "−0.3 to 0 eV": 0.49, "0 to 0.3 eV": 0.45, "0 to 1.5 eV": 0.9}, "shares_at_the_fermi_level_percent": {"Mo 4d": 65, "Rh 4d": 22, "the rest": 13}, "states_at_the_fermi_level_per_eV_per_atom_of_its_element": {"Mo 4d": 0.4, "Rh 4d": 0.28}}, "structure": {"cell": {"a": 2.701, "c": 12.309}, "sites": [["Mo", "4e", 0, 0, 0.3413], ["Rh", "2a", 0, 0, 0]], "relaxed_in": "r²SCAN", "starting_structure": "a calculated one from the Alexandria database"}, "ground_state": {"method": "r²SCAN", "program": "our DFT code", "energy_above_hull_meV_per_atom": 83, "magnetic_order": "none"}, "notes_on_the_results": {"notes": ["Within 1.5 eV of the Fermi level the density of states, per eV and atom and averaged over about 0.1 eV, is highest (1.35) at the lower end of that range. Within 1.5 eV of the Fermi level it is lowest (0.41) at +0.05 eV."]}, "run_times": {"this_property": ["Our DFT code, r²SCAN single point with density of states (3 atoms, 13×13×13 k-mesh, 25×25×25 k-mesh for the density of states): 53 s on 4 vCPUs (Intel Xeon)."]}}